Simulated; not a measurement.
{"series": "Non-metal atoms through hexagonal bilayer SiO₂ with no defect", "what_changes": "the atom", "about": "These values are gathered from the members' own records, and the series may have further members that aren't given here. A pair of members is compared in the methods that have both. The methods disagree on it if two put it in opposite orders, each by more than any stated margin, and it's otherwise too close to tell if one is within that margin. Signs are counted likewise. A percentage is null where the mean size is within the margin. Agreement between methods doesn't show that they're right.", "quantities": [{"quantity": "the barrier for one neutral atom to pass through, from where it lands on the upper face (0 where it falls into the opening; a low one can hide a deep trap, as it leaves out the energy to get away), in eV", "methods_and_checks": ["Plane-wave PAW DFT in VASP 6.6.1, on a neutral, free-standing sheet. r²SCAN+rVV10 (in TaS₂ and NbS₂, rev-vdW-DF2) relaxed the minima and paths, which the learned potential PET-MAD-S 1.6 proposed, and the other functionals are single points at its structures. Energies are static, with no zero-point terms. This kind missed its only measured barrier: r²SCAN+rVV10 gives 4.2 eV for H through flat graphene, four times the 1.0 eV that one lab infers for it (Sun et al., arXiv:1912.09220), perhaps of another process. H's binding to graphene is within 3% of a value inferred from its lifetime on graphite, and Si's bond in graphene's vacancy within 4% of its imaged length. Six of seven observed sites or moments are right. The exception is H on h-BN, which is seen on B in a thin film, and here rests unbonded. Nothing is checked for the chalcogenides, or for a barrier at a defect. The search can miss a lower path or minimum. Two random cases that were searched again, harder and from another seed, gave the same within 1 meV, which is too few to say how often. The cell's size is still untested for atoms. The other functionals are at the main one's lattice constant, so part of their spread is strain. In graphene and h-BN, RPBE gains about 0.8 eV for each Å by which the sheet's bonds lengthen in all, which can be most of a low barrier, and rev-vdW-DF2 a third of that. "], "members": [{"member": "H", "r²SCAN+rVV10": 0.03, "HSE06+D3(BJ)": 0.08, "rev-vdW-DF2": 0.05, "RPBE+D3(0)": 0.05}, {"member": "B", "r²SCAN+rVV10": 0.2, "HSE06+D3(BJ)": 0.23, "rev-vdW-DF2": 0.22, "RPBE+D3(0)": 0.21}, {"member": "C", "note": "There is no barrier to give, as no path gave a reliable top. The roughly relaxed images of a path with no reliable top rise to about 1.9 eV over the upper landing, in r²SCAN+rVV10 on the quicker settings, though they may have skipped a higher point, or lie over a lower way."}, {"member": "N", "note": "In r²SCAN+rVV10 the top lies 0.2 eV over the free atom, so a landed atom leaves the sheet more easily than it passes, unless leaving has as high a barrier, which wasn't calculated.", "r²SCAN+rVV10": 0.29, "HSE06+D3(BJ)": 0.41, "rev-vdW-DF2": 0.3, "RPBE+D3(0)": 0.44}, {"member": "O", "note": "There is no barrier to give, as no path gave a reliable top. The guest is one of the sheet's own elements, so it can fill an empty site, or change places with one of the sheet's atoms. Only its own passage was searched, and such an exchange may be far easier, so no rate is given."}, {"member": "F", "note": "The top lies between the bonded atom and the unbonded one, so the barrier is that of getting off the landing, and not the opening's own. The atom passes the sheet's middle with no covalent bond, at about -0.37 eV from the free atom, in r²SCAN+rVV10 on the quicker settings. Another proposed path gave no reliable top, and could be lower.", "r²SCAN+rVV10": 0.91, "HSE06+D3(BJ)": 1.09, "rev-vdW-DF2": 0.72, "RPBE+D3(0)": 0.95}, {"member": "Si", "note": "In r²SCAN+rVV10 the top lies 0.6 eV over the free atom, so a landed atom leaves the sheet more easily than it passes, unless leaving has as high a barrier, which wasn't calculated. The guest is one of the sheet's own elements, so it can fill an empty site, or change places with one of the sheet's atoms. Only its own passage was searched, and such an exchange may be far easier, so no rate is given.", "r²SCAN+rVV10": 0.91, "HSE06+D3(BJ)": 0.91, "rev-vdW-DF2": 0.81, "RPBE+D3(0)": 1.09}, {"member": "P", "note": "In r²SCAN+rVV10 the top lies 1.3 eV over the free atom, so a landed atom leaves the sheet more easily than it passes, unless leaving has as high a barrier, which wasn't calculated.", "r²SCAN+rVV10": 1.44, "HSE06+D3(BJ)": 1.47, "rev-vdW-DF2": 1.34, "RPBE+D3(0)": 1.73}, {"member": "S", "note": "In r²SCAN+rVV10 the top lies 0.4 eV over the free atom, so a landed atom leaves the sheet more easily than it passes, unless leaving has as high a barrier, which wasn't calculated.", "r²SCAN+rVV10": 0.58, "HSE06+D3(BJ)": 0.75, "rev-vdW-DF2": 0.55, "RPBE+D3(0)": 0.99}, {"member": "Cl", "note": "In r²SCAN+rVV10 the top lies 0.4 eV over the free atom, so a landed atom leaves the sheet more easily than it passes, unless leaving has as high a barrier, which wasn't calculated.", "r²SCAN+rVV10": 0.61, "HSE06+D3(BJ)": 0.77, "rev-vdW-DF2": 0.61, "RPBE+D3(0)": 0.95}, {"member": "Se", "note": "In r²SCAN+rVV10 the top lies 0.8 eV over the free atom, so a landed atom leaves the sheet more easily than it passes, unless leaving has as high a barrier, which wasn't calculated.", "r²SCAN+rVV10": 1.0, "HSE06+D3(BJ)": 1.14, "rev-vdW-DF2": 0.95, "RPBE+D3(0)": 1.47}]}, {"quantity": "the atom's binding energy in the deepest minimum that was found at the opening with the sheet's atoms in their places, from the free atom (positive where it binds), in eV", "methods_and_checks": ["Plane-wave PAW DFT in VASP 6.6.1, on a neutral, free-standing sheet. r²SCAN+rVV10 (in TaS₂ and NbS₂, rev-vdW-DF2) relaxed the minima and paths, which the learned potential PET-MAD-S 1.6 proposed, and the other functionals are single points at its structures. Energies are static, with no zero-point terms. This kind missed its only measured barrier: r²SCAN+rVV10 gives 4.2 eV for H through flat graphene, four times the 1.0 eV that one lab infers for it (Sun et al., arXiv:1912.09220), perhaps of another process. H's binding to graphene is within 3% of a value inferred from its lifetime on graphite, and Si's bond in graphene's vacancy within 4% of its imaged length. Six of seven observed sites or moments are right. The exception is H on h-BN, which is seen on B in a thin film, and here rests unbonded. Nothing is checked for the chalcogenides, or for a barrier at a defect. The search can miss a lower path or minimum. Two random cases that were searched again, harder and from another seed, gave the same within 1 meV, which is too few to say how often. The cell's size is still untested for atoms. The other functionals are at the main one's lattice constant, so part of their spread is strain. In graphene and h-BN, RPBE gains about 0.8 eV for each Å by which the sheet's bonds lengthen in all, which can be most of a low barrier, and rev-vdW-DF2 a third of that. "], "members": [{"member": "H", "r²SCAN+rVV10": 0.2, "HSE06+D3(BJ)": 0.1, "rev-vdW-DF2": 0.16, "RPBE+D3(0)": 0.12}, {"member": "B", "r²SCAN+rVV10": 0.42, "HSE06+D3(BJ)": 0.37, "rev-vdW-DF2": 0.36, "RPBE+D3(0)": 0.39}, {"member": "C", "note": "In r²SCAN+rVV10 a minimum with an atom of the sheet out of its place lies 0.76 eV deeper.", "r²SCAN+rVV10": 1.98, "HSE06+D3(BJ)": 2.03, "rev-vdW-DF2": 2.01, "RPBE+D3(0)": 1.92}, {"member": "N", "note": "In r²SCAN+rVV10 a minimum with an atom of the sheet out of its place lies 0.26 eV deeper.", "r²SCAN+rVV10": 0.26, "HSE06+D3(BJ)": 0.11, "rev-vdW-DF2": 0.22, "RPBE+D3(0)": 0.13}, {"member": "O", "r²SCAN+rVV10": 0.94, "HSE06+D3(BJ)": 0.78, "rev-vdW-DF2": 1.3, "RPBE+D3(0)": 0.93}, {"member": "F", "note": "Another proposed path gave no reliable top, and could be lower.", "r²SCAN+rVV10": 1.03, "HSE06+D3(BJ)": 0.81, "rev-vdW-DF2": 1.18, "RPBE+D3(0)": 1.09}, {"member": "Si", "r²SCAN+rVV10": 0.32, "HSE06+D3(BJ)": 0.37, "rev-vdW-DF2": 0.36, "RPBE+D3(0)": 0.25}, {"member": "P", "r²SCAN+rVV10": 0.13, "HSE06+D3(BJ)": 0.18, "rev-vdW-DF2": 0.15, "RPBE+D3(0)": 0.14}, {"member": "S", "r²SCAN+rVV10": 0.32, "HSE06+D3(BJ)": 0.12, "rev-vdW-DF2": 0.29}, {"member": "Cl", "r²SCAN+rVV10": 0.38, "rev-vdW-DF2": 0.39, "RPBE+D3(0)": 0.19}, {"member": "Se", "r²SCAN+rVV10": 0.17, "HSE06+D3(BJ)": 0.21, "rev-vdW-DF2": 0.17, "RPBE+D3(0)": 0.17}]}]}